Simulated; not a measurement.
{"formula": "PdAu2Bi4", "space_group": "C2/m", "property": "electric field gradients and quadrupole couplings", "method": {"name": "r²SCAN+rVV10", "program": "our DFT code", "known_error": "These runs use's own PAW data, which differ from the ground state's."}, "notes": ["Spin–orbit coupling is left out, which can move the gradients at and beside Au and Bi. In our tests it moved some heavy elements' by next to nothing, and Bi's in Bi₂Se₃ by over half."], "caution": "Some of these results are doubtful; see the notes after them.", "values": {"sites": {"Pd": {"Vzz_1e21_V_per_m2": -4.67, "asymmetry": 0.42, "isotope": "105Pd", "quadrupole_coupling_size_MHz": 74.5, "highest_NQR_line_MHz": 21.6}, "Au": {"Vzz_1e21_V_per_m2": 4.85, "asymmetry": 1.0, "isotope": "197Au", "quadrupole_coupling_size_MHz": 64.1, "highest_NQR_line_MHz": 37.0}, "Bi1": {"Vzz_1e21_V_per_m2": 6.5, "asymmetry": 0.82, "Vzz_axis": "towards a neighbouring Au", "isotope": "209Bi", "quadrupole_coupling_size_MHz": 66.4, "highest_NQR_line_MHz": 10.4}, "Bi2": {"Vzz_1e21_V_per_m2": 12.1, "asymmetry": 0.11, "Vzz_axis": "at 78° to its shortest bond (to Pd)", "isotope": "209Bi", "quadrupole_coupling_size_MHz": 123, "highest_NQR_line_MHz": 20.5}}}, "structure": {"cell": {"a": 13.263, "b": 4.356, "c": 7.462, "beta": 123.54}, "sites": [["Pd", "2a", 0, 0, 0], ["Au", "4i", 0.2579, 0, 0.2708], ["Bi", "4i", 0.1098, 0, 0.4562], ["Bi", "4i", 0.3766, 0, 0.0404]], "relaxed_in": "r²SCAN+rVV10", "starting_structure": "a calculated one from the Alexandria database"}, "ground_state": {"method": "r²SCAN+rVV10", "program": "our DFT code", "energy_above_hull_meV_per_atom": 14, "magnetic_order": "none"}, "notes_on_the_results": {"notes": ["The gradients are for atoms at rest. Vzz is the tensor's principal value of largest size. A coupling is the size of eQVzz/h, for the isotope's tabulated quadrupole moment Q (Stone, IAEA, INDC(NDS)-0833, 2021, and for Bi arXiv:2503.19488). A site's number counts its element's sites in the structure's order.", "At Bi1, a coarser mesh of k-points changes the gradient by 10%.", "By Löwdin's projections in our DFT code, Bi1's p orbital along the axis of Vzz holds 1.05 electrons, and the two across it 1.09 each on average; Bi2's p orbital along the axis of Vzz holds 1.04 electrons, and the two across it 1.09 each on average. These counts move charge from anions to cations, so they compare only between sites with like neighbours, and to about 0.03 electron. In our tests an imbalance of under 0.2 electron followed the gradient poorly.", "The gradient at Pd is what is left of large parts that cancel. In our repeats of gradients over 0.3 × 10²¹ V/m² that passed our other checks, our DFT code's and VASP's sizes differed by over a quarter at 3 of 36 sites of Pd.", "The gradient at Au is less sure than the known error says. Those of linear gold(I) were 11 to 38% too small, and those of square-planar gold(III) up to 1.9 mm/s off, most of all where the measured one is near zero.", "At Pd and Au, a coarser mesh of k-points may change the gradient by up to a quarter, or by 0.04 × 10²¹ V/m² where it is small.", "Where the asymmetry is near 1, Vzz's sign and axis say little."]}, "run_times": {"this_property": ["Our DFT code, r²SCAN+rVV10 single point with electric field gradients (7 atoms, 2,304 k-points): 44 s on 16 vCPUs (Intel Xeon).", "Our DFT code, r²SCAN+rVV10 single point with electric field gradients on a coarser k-mesh as a check (7 atoms, 1,080 k-points): 94 s on 4 vCPUs (Intel Xeon).", "Our DFT code, r²SCAN+rVV10 single point (7 atoms, 540 k-points): 18 s on 16 vCPUs (AMD EPYC).", "Together these used 23 vCPU-minutes."]}}